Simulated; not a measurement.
{"formula": "Mg3NpN4", "space_group": "I4/mmm", "property": "altermagnetism and spin splitting", "method": {"name": "r²SCAN", "program": "dft", "known_error": "Its classing of a given order agreed with a second analysis for all 137 antiferromagnets in our tests, so it is as sure as the calculated order and structure."}, "notes": ["The values leave out spin–orbit coupling.", "The remaining notes are on the crystal's structure and ground state.", "A partly filled 5f shell has several states in r²SCAN, and a calculation can end in one that is up to 0.1 eV per atom above the lowest, with another gap and another ranking of the magnetic orders.", "The moments on neptunium are the spins alone, without the orbital moment, which opposes the spin and is usually as large or larger. The real moments on neptunium, and their order, may be quite different, or they may vanish.", "r²SCAN puts the filled 5f levels of neptunium too high and the empty ones too low, so the real gap may be much wider than r²SCAN's.", "With spin–orbit coupling a gap in r²SCAN is usually too narrow, so it needn't be nearer the real one than the gap without.", "r²SCAN can choose the wrong magnetic order, or give one to a crystal that really has none."], "values": {"is_altermagnet": false, "largest_spin_moment_within_a_sphere_μB": 1.05}, "structure": {"cell": {"a": 4.54, "c": 8.716}, "sites": [["Mg", "2a", 0, 0, 0], ["Mg", "4d", 0, 0.5, 0.25], ["Np", "2b", 0, 0, 0.5], ["N", "4c", 0, 0.5, 0], ["N", "4e", 0, 0, 0.2695]], "relaxed_in": "r²SCAN", "starting_structure": "a guess, made by putting other elements into another crystal's structure, and relaxing or resizing it with learned potentials"}, "ground_state": {"method": "r²SCAN", "program": "dft", "energy_above_hull_meV_per_atom": 0, "magnetic_order": "antiferromagnetic"}, "notes_on_the_results": {"notes": ["In the calculated order, spins are opposed in all of the Np–Np pairs at 4.54 Å and in half at 5.41 Å. The real crystal's pattern can be another.", "It isn't an altermagnet, since a translation takes one spin's atoms to the other's, which makes the two spins' bands the same at every k-point. None of the orders that were searched is one."]}}